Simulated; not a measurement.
{"formula": "LaVN3", "space_group": "P1", "property": "dielectric response", "method": {"name": "r²SCAN perturbation theory, at 0 K", "program": "dft"}, "notes": ["In our tests on crystals that have gaps under 1.5 eV and no Pb or Bi, the electronic permittivity was up to 40% off.", "The indices and the reflectance, at normal incidence, hold well below the gap and above the vibrations, and the polarisability is by Clausius and Mossotti's relation. A single permittivity is a mean over directions, and the single index and the reflectance follow from the mean electronic permittivity. The principal indices are listed lowest first, and the birefringence is their spread.", "Tensors have x along a and y in the plane of a and b, and a Born tensor is that of the atom at its site's listed position, with a row for each direction of the field. An element's sites are numbered in the structure's order.", "The listed frequencies are harmonic, at Γ and transverse, with each degenerate set given once. Stability away from Γ wasn't calculated.", "The static permittivity is for a cell that keeps its shape, so it leaves out any part from a piezoelectric strain."], "caution": "Some of these results are doubtful; see the notes after them.", "values": {"static_permittivity": 27.2, "electronic_permittivity": 10.4, "ionic_permittivity": 16.8, "refractive_index": 3.22, "principal_refractive_indices": [2.983, 3.241, 3.425], "birefringence": 0.442, "reflectance_below_the_gap": 0.277, "electronic_polarisability_Å3_per_formula_unit": 11.6, "static_permittivity_tensor": [[28.6, -0.7, 1.9], [-0.7, 29.6, 1.7], [1.9, 1.7, 23.4]], "electronic_permittivity_tensor": [[11.0, 0.1, 0.7], [0.1, 9.91, 1.06], [0.7, 1.06, 10.2]], "born_charges_e": [{"site": "La1", "mean": 4.38, "tensor": [[4.2, 0.05, -0.22], [0.49, 4.56, -0.33], [-0.13, -0.59, 4.4]]}, {"site": "La2", "mean": 4.43, "tensor": [[4.14, 0.28, 0.7], [-0.03, 4.86, -0.7], [0.34, -0.04, 4.29]]}, {"site": "V1", "mean": 4.89, "tensor": [[5.73, -0.39, 1.04], [-0.81, 4.45, 0.34], [0.64, 0.44, 4.5]]}, {"site": "V2", "mean": 4.01, "tensor": [[4.11, -0.02, 0.35], [0.22, 4.0, 0.46], [-0.21, 0.09, 3.9]]}, {"site": "N1", "mean": -3.75, "tensor": [[-5.83, 0.68, -0.67], [0.73, -2.79, 0.13], [-0.68, -0.18, -2.63]]}, {"site": "N2", "mean": -2.1, "tensor": [[-3.8, -0.03, -0.14], [-0.66, -1.3, 0.3], [-0.24, 0.64, -1.22]]}, {"site": "N3", "mean": -2.22, "tensor": [[-1.88, -0.49, -0.1], [0.29, -1.6, -0.84], [0.64, -0.62, -3.18]]}, {"site": "N4", "mean": -3.07, "tensor": [[-2.0, 0.08, -0.61], [-0.26, -3.87, 1.06], [-0.33, 1.01, -3.33]]}, {"site": "N5", "mean": -3.39, "tensor": [[-2.21, -0.14, -0.1], [0.05, -4.16, -1.63], [-0.03, -1.7, -3.8]]}, {"site": "N6", "mean": -3.18, "tensor": [[-2.46, -0.01, -0.24], [-0.02, -4.15, 1.22], [-0.02, 0.95, -2.94]]}], "infrared_active_frequencies_cm-1": [72, 91, 128, 147, 164, 184, 216, 227, 242, 296, 303, 344, 355, 373, 405, 419, 441, 472, 492, 526, 584, 603, 647, 731, 842, 855, 952], "permittivity_that_each_adds": [0.17, 0.52, 2.2, 0.31, 2.78, 2.29, 1.39, 0.11, 0.12, 0.41, 0.43, 0.05, 0.25, 0.41, 0.02, 1.04, 0.65, 0.94, 0.33, 0.19, 0.2, 0.34, 0.78, 0.36, 0.41, 0.12, 0.02], "other_optical_frequencies_cm-1": [], "highest_polar_longitudinal_frequency_cm-1": 957}, "structure": {"cell": {"a": 3.616, "b": 5.977, "c": 6.25, "alpha": 106.29, "beta": 96, "gamma": 91}, "sites": [["La", "1a", 0, 0, 0], ["La", "1a", 0.0647, 0.5448, 0.4575], ["V", "1a", 0.5254, 0.5002, 0.9764], ["V", "1a", 0.5897, 0.0312, 0.479], ["N", "1a", -0.0029, 0.4365, 0.036], ["N", "1a", 0.1209, 0.048, 0.6126], ["N", "1a", 0.4158, 0.1611, 0.7761], ["N", "1a", 0.5198, 0.6774, 0.8028], ["N", "1a", 0.5505, 0.7415, 0.2881], ["N", "1a", 0.5533, 0.2165, 0.3125]], "relaxed_in": "r²SCAN", "starting_structure": "a calculated one from the Materials Project"}, "ground_state": {"method": "r²SCAN", "program": "dft", "energy_above_hull_meV_per_atom": 52, "magnetic_order": "none"}, "notes_on_the_results": {"notes": ["The k-mesh may be coarse for the vibrations. It wasn't refined further, since a small error in their forces would change the static permittivity by under 4%.", "The least direct gap is only 1.28 eV in r²SCAN, whose gaps are usually too narrow, so the electronic permittivity and the figures that grow with it may be too large. In our tests r²SCAN's ε∞ was 7% above measurement in GaAs, but 29% in Cu₂O, whose band edge has d states.", "Of the 16.8 that the ions add to the mean permittivity, 2.78 comes from the vibration at 164 cm⁻¹ (kinetic energy 36% La, 33% N and 30% V), 2.29 from that at 184 cm⁻¹ (39% V, 34% N and 27% La) and 2.20 from that at 128 cm⁻¹ (36% N, 36% La and 29% V). The lowest vibration that adds 0.1 or more is at 72 cm⁻¹ (79% La and 15% N), and adds 0.17. The polar vibrations' mean frequency, weighted by what each adds and taken over inverse squares, is 187 cm⁻¹.", "The lowest optical vibration's kinetic energy is 79% La and 15% N, and the highest one's 99% N.", "The remaining notes are on the crystal's structure and ground state.", "At its size, the gap in r²SCAN is typically 20 to 40% too narrow, by our tests, and can be under half the real one."], "on_the_method": {"known_error": "In our tests against measurements, in r²SCAN, electronic permittivities over 5, in transition metals' compounds, were typically 16% too high (12 crystals), and static ones from 20 to 40 were 16% off (20, mostly measured at room temperature)."}}, "run_times": {"this_property": ["r²SCAN DFPT Γ-point phonons, permittivity and Born charges with their ground state (10 atoms, 200 k-points, further k-points of its own for the field's response): 7 s on one H100 GPU."]}}